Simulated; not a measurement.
{"formula": "Li3Sc2VO6", "space_group": "P-1", "property": "band gap", "method": {"name": "HSE06, without phonons or spin–orbit coupling", "program": "dft", "known_error": "In our tests on seven magnetic oxides of Ti or V, HSE06's gap was 0.9 to 2.2 eV wider than the measured one."}, "notes": ["Whether the gap is direct is judged in the zone of the magnetic cell, which is twice as large as the crystal's primitive cell and folds its bands.", "Excitations within a partly filled d shell can absorb light far below this gap.", "The remaining notes are on the crystal's structure and ground state.", "r²SCAN+U can choose the wrong magnetic order, or give one to a crystal that really has none.", "With a U, an order of the d orbitals can distort a crystal far more than it really does."], "structure": {"cell": {"a": 3.05, "b": 5.98, "c": 6.746, "alpha": 101.7, "beta": 102.84, "gamma": 90.36}, "sites": [["Li", "1a", 0, 0, 0], ["Li", "2i", 0.3435, 0.6743, 0.6866], ["Sc", "2i", 0.3335, 0.1729, 0.6696], ["V", "1c", 0, 0.5, 0], ["O", "2i", 0.1569, 0.5829, 0.3123], ["O", "2i", 0.1728, 0.0715, 0.3409], ["O", "2i", 0.4838, 0.7345, 0.0055]], "relaxed_in": "r²SCAN+U (U = 1 eV on V)", "starting_structure": "a calculated one from the Alexandria database"}, "values": {"band_gap_eV": 2.92, "gap_type": "indirect", "least_direct_gap_eV": 3.0, "sizes_of_the_largest_moments_within_atomic_spheres_μB": {"V": 1.52}}, "ground_state": {"method": "r²SCAN+U", "program": "dft", "energy_above_hull_meV_per_atom": 39, "band_gap_eV": 1.48, "magnetic_order": "antiferromagnetic"}, "notes_on_the_results": {"notes": ["The remaining notes are on the crystal's structure and ground state.", "The crystal's relaxation began in space group C2/m with 12 atoms in the primitive cell, and didn't keep that symmetry.", "Against the structure on which the magnetic orders were first compared, the lowest one's relaxation shifts atoms by up to 0.06 Å."]}, "run_times": {"this_property": ["HSE06 single point with band energies (24 atoms, 36 k-points, bands at 7 k-points, spin-polarised): 98 s on 16 vCPUs (Intel Xeon)."]}}